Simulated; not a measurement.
{"formula": "PdP2O6", "space_group": "Pmna", "property": "surface energy and band edges", "of": {"face": "(0 1 0)", "terminations": ["half a plane of Pd, with 2 O at 1.21 Å beneath it as cut", "half a plane of Pd, with 2 O at 1.21 Å beneath it as cut"]}, "method": {"name": "r²SCAN on a slab, with HSE06 for the band edges that are marked so", "program": "dft", "known_error": "In our tests on ten faces, ionisation energies were on average 0.4 eV off in HSE06 and 0.8 in r²SCAN, and up to 1.1 and 1.7 too low (MgO), and seven faces' affinities 0.3 and 0.4 eV off on average, and up to 0.9 and 1.2; the surface energy is untested."}, "notes": ["The band edges are the crystal's own, and leave out the face's states in the gap, which either side may hold.", "The cut leaves half of one plane on each side, and a face that ends in a whole plane can have very different values.", "The cut breaks 7.5 Pd–O (2.00 Å) bonds per nm², for the two new faces together.", "The slab's two sides end in the same planes, but their atoms may lie differently, so its energy and stress are their means, and any pair of numbers has one for each.", "The slab is bare and stoichiometric. A learned potential (PET-OMat) chose its cut and starting positions, from which r²SCAN relaxed it, with its middle held. A reconstruction may have been missed.", "The remaining notes are on the crystal's structure and ground state.", "In our tests on compounds of Rh, Ir, Pd, Pt or Au with oxygen or a halogen, the gap in r²SCAN was typically 30 to 50% narrower than HSE06's, which may itself be too wide."], "caution": "Some of these results are doubtful; see the notes after them.", "values": {"mean_surface_energy_J_per_m2": 0.56, "ionisation_energy_eV": [7.29, 7.45], "electron_affinity_eV": [5.08, 5.24], "ionisation_energy_hse06_eV": [8.35, 8.54], "electron_affinity_hse06_eV": [4.38, 4.57], "empty_surface_states_below_conduction_bottom_eV": 0.98, "mean_tensile_surface_stress_averaged_over_directions_N_per_m": -0.1, "outer_atoms_move_out_from_slab_middle_A": [{"Pd": -1.06}, {"Pd": -1.09}]}, "structure": {"cell": {"a": 12.493, "b": 4.583, "c": 4.271}, "sites": [["Pd", "2a", 0, 0, 0], ["P", "4f", 0.1722, 0.5, 0], ["O", "4g", 0.25, 0.3523, 0.25], ["O", "8i", 0.1135, 0.2642, 0.8287]], "relaxed_in": "r²SCAN", "starting_structure": "a measured one from the Crystallography Open Database", "slab": {"atoms": 180, "thickness_A": 22.9, "surface_cell": {"a": 8.54, "b": 12.49, "gamma": 90.0}}}, "ground_state": {"method": "r²SCAN", "program": "dft", "energy_above_hull_meV_per_atom": 0, "magnetic_order": "none"}, "notes_on_the_results": {"notes": ["Relaxing moves Pd atoms by up to 2.1 Å, so the values are of a face that has rearranged, and may no longer end as it was cut.", "The surface stress isn't converged with thickness: a thinner slab gives 0.3 N/m."]}, "run_times": {"this_property": ["The learned potential PET-OMat, first guess at the structure, which DFT may not use (18 atoms): 14 s on 4 vCPUs (AMD EPYC).", "The learned potential PET-OMat, screening and relaxations of candidate slabs, 3 runs (at most 128 atoms): from 2.1 min (1 face) to 7.6 min (13 faces) on 16 vCPUs (Intel Xeon), summing to 13 min.", "r²SCAN single point, 11 runs: from 20 s (108 atoms, 2 k-points, cell with vacuum) to 5.1 min (180 atoms, 35 k-points, cell with vacuum) on 16 vCPUs (AMD EPYC), summing to 16 min.", "r²SCAN single point, 4 runs: from 15 s (18 atoms, 70 k-points) to 27 s (36 atoms, 36 k-points) on 4 vCPUs (AMD EPYC), summing to 94 s.", "r²SCAN relaxation in a fixed cell, 6 runs (cell with vacuum): from 46 s (54 atoms, 8 k-points, 7 steps) to 3.0 min (180 atoms, 4 k-points, 8 steps) on 16 vCPUs (AMD EPYC), summing to 11 min.", "r²SCAN single point with band energies, 3 runs (cell with vacuum): from 83 s (90 atoms, 10 k-points, bands at 21 k-points) to 4.2 min (180 atoms, 6 k-points, bands at 12 k-points) on 16 vCPUs (AMD EPYC), summing to 8.7 min.", "r²SCAN single point with band energies (18 atoms, 36 k-points, bands at 1 k-point): 12 s on 4 vCPUs (AMD EPYC).", "HSE06 single point with band energies (18 atoms, 36 k-points, bands at 7 k-points): 17 s on 16 vCPUs (AMD EPYC).", "HSE06 single point (108 atoms, 2 k-points, cell with vacuum): 15 min on 32 vCPUs (AMD EPYC).", "HSE06 single point, 2 runs (cell with vacuum): 5.8 min (54 atoms, 3 k-points) and 1.7 h (108 atoms, 2 k-points) on 16 vCPUs (AMD EPYC).", "Together these used 50 vCPU-hours.", "These runs were for 3 cuts of its faces together."]}}